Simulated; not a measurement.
{"formula": "Cd2Sn2AsP3", "space_group": "C2", "property": "Mössbauer parameters", "of": {"nucleus": "119Sn"}, "method": {"name": "r²SCAN+rVV10", "program": "dft", "known_error": "In our tests its isomer shifts missed 27 measured ones by 0.12 mm/s on average, and its splittings were typically a quarter off, and too large for tin(II)."}, "notes": ["The parameters are for atoms at rest. Velocities are for the γ ray of 23.87 keV. The splitting has the sign of eQVzz, for the excited level's tabulated quadrupole moment Q of −132 mb (Stone, IAEA, INDC(NDS)-0833, 2021).", "The isomer shift is against CaSnO₃ or SnO₂, from the density at the nucleus by a straight line that is fitted to the measured shifts of 27 sites. How well it ranks similar crystals hasn't been tested.", "Spin–orbit coupling is left out, which can move the gradients at and beside Sn. In our tests it moved some heavy elements' by next to nothing, and Bi's in Bi₂Se₃ by over half."], "caution": "The crystal's structure or ground state is in some doubt; see the notes after the results.", "values": {"sites": {"Sn": {"isomer_shift_mm_per_s": 1.66, "quadrupole_splitting_mm_per_s": -0.05, "Vzz_1e21_V_per_m2": 0.57, "asymmetry": 0.38, "Vzz_axis": "at 46° to its shortest bond (to P)"}}}, "structure": {"cell": {"a": 13.079, "b": 5.939, "c": 5.977, "beta": 116.97}, "sites": [["Cd", "4c", 0.1297, 0, 0.8697], ["Sn", "4c", 0.1256, 0.511, 0.3785], ["As", "2a", 0, 0.2561, 0], ["P", "2b", 0, 0.751, 0.5], ["P", "4c", 0.2505, 0.2596, 0.7409]], "relaxed_in": "r²SCAN+rVV10", "starting_structure": "a calculated one from the Open Quantum Materials Database"}, "ground_state": {"method": "r²SCAN+rVV10", "program": "dft", "energy_above_hull_meV_per_atom": 2, "magnetic_order": "none"}, "notes_on_the_results": {"notes": ["By Löwdin's projections, Sn's valence shell holds 1.26 s and 2.20 p electrons, of which the p orbital along the axis of Vzz holds 0.73 electrons, and the two across it 0.74 each on average. These counts move charge from anions to cations, so they compare only between sites with like neighbours, and to about 0.03 electron. In our tests an imbalance of under 0.2 electron followed the gradient poorly. In a few test crystals an s electron was worth about +3.6 mm/s of shift, and a p electron −0.4.", "The remaining notes are on the crystal's structure and ground state.", "At its size, the gap in r²SCAN+rVV10 is typically 20 to 40% too narrow, by our tests, and can be under half the real one."]}, "run_times": {"this_property": ["r²SCAN+rVV10 single point with electric field gradients (8 atoms, 200 k-points): 26 s on 4 vCPUs (AMD EPYC).", "r²SCAN+rVV10 single point (8 atoms, 200 k-points): 32 s on 4 vCPUs (AMD EPYC).", "Together these used 3.9 vCPU-minutes."]}}